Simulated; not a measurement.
{"formula": "Cs2YbMgAs2", "space_group": "P-4m2", "property": "refractive index and optical absorption", "method": {"name": "r²SCAN+rVV10 by independent particles, moved to HSE06's gap, without excitons, local fields, phonons or spin–orbit coupling", "program": "dft"}, "notes": ["The remaining notes are on the crystal's structure and ground state.", "r²SCAN binds trivalent Yb too weakly, by about 0.6 eV for each Yb atom beyond its usual error, and divalent YbCl₂ by 0.4, in our tests against measurement.", "r²SCAN puts ytterbium's filled 4f states too high, so the real gap may be much wider than r²SCAN's."], "caution": "Some of these results are doubtful; see the notes after them.", "values": {"refractive_index_at_589_nm": null, "onset_of_direct_absorption_at_1_per_μm_eV": null}, "structure": {"cell": {"a": 4.831, "c": 8.41}, "sites": [["Cs", "2g", 0, 0.5, 0.3674], ["Yb", "1a", 0, 0, 0], ["Mg", "1b", 0.5, 0.5, 0], ["As", "2g", 0, 0.5, 0.8248]], "relaxed_in": "r²SCAN+rVV10", "starting_structure": "a calculated one from the Open Quantum Materials Database"}, "ground_state": {"method": "r²SCAN+rVV10", "program": "dft", "energy_above_hull_meV_per_atom": 0, "magnetic_order": "none"}, "notes_on_the_results": {"notes": ["The unshifted direct gap is under 0.15 eV. The dipoles grow as one over that gap, and a shift doesn't shrink them, so the absorption near the edge can be far too high. So none of the figures in these notes is given as a value.", "Optical spectrum by independent particles, in the DFT code with r²SCAN+rVV10, without excitons, local fields, phonons or spin–orbit coupling. Every transition is moved up by 1.23 eV, which makes the least direct gap 1.32 eV, as in HSE06. The band gap in HSE06 is 1.29 eV, and without phonons nothing is absorbed between the two.", "The transition across r²SCAN+rVV10's least direct gap, at Γ, is forbidden or nearly so: its Kane energy 2|p|²/m is under 0.01 eV. The first one at that point whose mean Kane energy is 1 eV or more lies 2.36 eV higher.", "Averaged over polarisations, absorption reaches 1 per μm (10⁴ cm⁻¹) at 1.32 eV, which is 0.03 eV above the band gap of 1.29 eV, and 10 per μm at 1.60 eV. At 589 nm (2.10 eV) it is 14 per μm.", "Up to 8 eV, the mean ε₂, smoothed by 0.1 eV, has peaks of 2.6 at 1.6 eV, 4.0 at 2.3 eV and 12 at 5.2 eV.", "With the ions held, the mean permittivity is 6.82 in the static limit, for a long-wave index of 2.61 and a birefringence of 0.064. At 589 nm the mean refractive index is 2.93 (2.93 across c and 2.92 along c), with a birefringence of 0.010. That photon's energy lies above the direct gap, so the index there is the real part of a complex one, and can change fast with the wavelength. The mean index doesn't rise from 656 nm to 486, where it is 2.86 and 2.42, so it has no Abbe number.", "Sunlight (AM1.5G) offers 36.2 mA/cm² above the band gap of 1.29 eV, of which a film 500 nm thick on a mirror, with no reflection at its front, absorbs 35.3. With only the radiative loss of a perfect absorber with that gap, the film's efficiency would be 32.1%.", "The shift exceeds the gap that it corrects, so the strength of the absorption near the edge is uncertain. r²SCAN+rVV10 misplaces the f levels of Yb, so the transitions from or to them are unreliable.", "The remaining notes are on the crystal's structure and ground state.", "Spin–orbit coupling takes the ground state's density of states at the Fermi level from 0.00 to 5.84 per eV per atom."], "on_the_method": {"known_error": "Our tests don't cover a spectrum that fails its checks."}}, "run_times": {"this_property": ["HSE06 single point with band energies (6 atoms, 72 k-points, bands at 3 k-points): 82 s on 16 vCPUs (Intel Xeon).", "r²SCAN+rVV10 single point with independent-particle optics (6 atoms, 294 k-points, 147-point k-mesh for the optics, 81 bands, k·p interpolation between the k-points): 54 s on 4 vCPUs (Intel Xeon).", "r²SCAN+rVV10 single point with independent-particle optics (6 atoms, 294 k-points, 1 k-point for the optics, 14 empty bands): 52 s on 4 vCPUs (Intel Xeon).", "Together these used 29 vCPU-minutes."]}}